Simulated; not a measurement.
{"formula": "LaIr2GaSi", "space_group": "I4mm", "property": "electric field gradients and quadrupole couplings", "method": {"name": "r²SCAN", "program": "dft", "known_error": "These runs use's own PAW data, which differ from the ground state's."}, "notes": ["The gradients are for atoms at rest. Vzz is the tensor's principal value of largest size. A coupling is the size of eQVzz/h, for the isotope's tabulated quadrupole moment Q (Stone, IAEA, INDC(NDS)-0833, 2021).", "Spin–orbit coupling is left out, which can move the gradients at and beside Ir. In our tests it moved some heavy elements' by next to nothing, and Bi's in Bi₂Se₃ by over half."], "caution": "Some of these results are doubtful; see the notes after them.", "structure": {"cell": {"a": 4.199, "c": 10.353}, "sites": [["La", "2a", 0, 0, 0], ["Ir", "4b", 0, 0.5, 0.2429], ["Ga", "2a", 0, 0, 0.3761], ["Si", "2a", 0, 0, 0.6351]], "relaxed_in": "r²SCAN", "starting_structure": "a calculated one from the Open Quantum Materials Database"}, "values": {"sites": {"La": {"Vzz_1e21_V_per_m2": -13.3, "asymmetry": 0.0, "isotope": "139La", "quadrupole_coupling_size_MHz": 66.3, "highest_NQR_line_MHz": 14.2}, "Ir": {"Vzz_1e21_V_per_m2": -4.81, "asymmetry": 0.64, "Vzz_axis": "at right angles to c", "isotope": "191Ir", "quadrupole_coupling_size_MHz": 95.0, "highest_NQR_line_MHz": 50.6}, "Ga": {"Vzz_1e21_V_per_m2": 1.29, "asymmetry": 0.0, "isotope": "69Ga", "quadrupole_coupling_size_MHz": 5.34, "highest_NQR_line_MHz": 2.67}, "Si": {"Vzz_1e21_V_per_m2": 2.15, "asymmetry": 0.0}}}, "ground_state": {"method": "r²SCAN", "program": "dft", "energy_above_hull_meV_per_atom": 8, "magnetic_order": "none"}, "notes_on_the_results": {"notes": ["By Löwdin's projections in the DFT code, Ir's d orbitals hold 8.06 electrons, and dxy + dx²−y² − (dxz + dyz)/2 − dz² is +0.11, with z along the axis of Vzz. These counts move charge from anions to cations, so they compare only between sites with like neighbours, and to about 0.03 electron. A positive imbalance makes Vzz more positive, but uneven p orbitals, which aren't counted, often outweigh it.", "The gradient at Ir is less sure than the known error says.", "At La, Ga and Si, a coarser mesh of k-points may change the gradient by up to a quarter, or by 0.04 × 10²¹ V/m² where it is small.", "The remaining notes are on the crystal's structure and ground state.", "The crystal lies 8 meV per atom above another structure of this formula, one from OQMD in space group P4/nmm."]}, "run_times": {"this_property": ["r²SCAN single point with electric field gradients (5 atoms, 4,608 k-points): 74 s on 4 vCPUs (Intel Xeon).", "r²SCAN single point with electric field gradients on a coarser k-mesh as a check (5 atoms, 2,025 k-points): 56 s on 4 vCPUs (Intel Xeon).", "r²SCAN single point (5 atoms, 972 k-points): 19 s on 4 vCPUs (Intel Xeon).", "Together these used 9.9 vCPU-minutes."]}}